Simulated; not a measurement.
{"formula": "HgCr2Se3S", "space_group": "Imm2", "property": "magnetic ground state among collinear orders", "method": {"name": "r²SCAN", "program": "dft", "known_error": "On insulators without a U in our tests, it told rightly whether a magnet has a net moment or is an antiferromagnet in 124 of 135, missed measured ordered moments by 0.4 μB on average, and gave an order to 9 of 22 that really have none. Its competing phases and elements may have used any of our builds. Put on one zero, their energies agreed within 0.13 meV per atom in nine of ten, but about one magnetic run in fifty ended in another state."}, "notes": ["The moments are spins alone, and a site's is that within a sphere whose radius is about 0.4 of its atom's shortest bond.", "A label such as Cr1 counts that element's sites, in the structure's order.", "The values with spin–orbit coupling rest on a further run, with no atom moved and the spins started along c. All the others leave it out."], "caution": "Some of these results are doubtful; see the notes after them.", "values": {"magnetic_order": "ferromagnetic", "kind_of_order_is_decided_in_this_method": true, "net_moment_μB_per_formula_unit": 6.0, "magnetisation_T": 0.46, "site_moments_μB": {"Cr1": 2.86, "Cr2": 2.88, "Se1": -0.11, "Se2": -0.1, "Se3": -0.09, "S": -0.08}, "with_spin_orbit": {"sizes_of_spin_moments_μB": {"Cr": 2.87}, "net_spin_moment_μB_per_formula_unit": 5.99}, "without_it_on_the_same_k_points": {"sizes_of_spin_moments_μB": {"Cr": 2.87}, "net_spin_moment_μB_per_formula_unit": 6.0}, "list_of_orders": [{"order": "parallel spins", "energy_meV_per_magnetic_atom": 0}, {"order": "spins opposed in all of the Cr2–Cr2 pairs at 3.66 Å, half of the Cr1–Cr2 pairs at 3.72 Å, none of the Cr1–Cr1 pairs at 3.76 Å, none at 3.81 Å and none of the Cr1–Cr2 pairs at 3.85 Å", "energy_meV_per_magnetic_atom": 12.2}, {"order": "spins opposed in none of the Cr2–Cr2 pairs at 3.66 Å, half of the Cr1–Cr2 pairs at 3.72 Å, all of the Cr1–Cr1 pairs at 3.76 Å, none at 3.81 Å and none of the Cr1–Cr2 pairs at 3.85 Å", "energy_meV_per_magnetic_atom": 14.6}]}, "structure": {"cell": {"a": 7.576, "b": 7.541, "c": 10.701}, "sites": [["Hg", "2a", 0, 0, 0], ["Hg", "2b", 0, 0.5, 0.2237], ["Cr", "4c", 0.2517, 0, 0.3507], ["Cr", "4d", 0, 0.2571, 0.6051], ["Se", "4c", 0.2169, 0, 0.5866], ["Se", "4d", 0, 0.2219, 0.3676], ["Se", "4d", 0, 0.2749, 0.8426], ["S", "4c", 0.2869, 0, 0.1239]], "relaxed_in": "r²SCAN", "starting_structure": "a calculated one from the Materials Project"}, "ground_state": {"method": "r²SCAN", "program": "dft", "energy_above_hull_meV_per_atom": 9}, "notes_on_the_results": {"notes": ["By their coarse meshes of k-points, the list's energies can be several meV off.", "This is the lowest state found from 13 collinear starts. The list's distances and energies, per Cr, are from rougher runs with fewer k-points, on the structure relaxed from parallel spins. With the two compared states relaxed and with the full k-points, the best other state lies 11.5 meV per Cr higher. The gap depends on the magnetic order: on the k-points of the final runs in r²SCAN, an order with opposed spins at +11.5 meV per Cr has a gap of about 0.8 eV, where the given order has none. The list leaves out further states, from +16.8 up.", "Calculated moments can open a gap as narrow as this crystal's in one that is really a metal, as r²SCAN's do in TaSe₂, though a real gap may also be wider."]}}